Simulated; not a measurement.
{"formula": "K2InCl4F", "space_group": "P4/mmm", "property": "spin–orbit splittings at the band edges", "method": {"name": "r²SCAN with spin–orbit coupling", "program": "dft", "known_error": "In our tests on 11 semiconductors with no atom heavier than tellurium, r²SCAN's split-off energies were typically 5% under the measured ones (in Carrier and Wei, arXiv:cond-mat/0403409), while its gaps are usually too narrow, and its spin splittings have had only one test against measurement (Sakano et al., arXiv:1205.3005)."}, "notes": ["The bands, and so the gap, were made self-consistent with spin–orbit coupling, with no atom moved.", "The crystal has an inversion, which with time reversal keeps every level twofold, so no band's spins are split.", "The remaining notes are on the crystal's structure and ground state.", "The gap of a halide in r²SCAN+rVV10 is typically 25 to 35% too narrow, by our tests."], "structure": {"cell": {"a": 7.132, "c": 4.225}, "sites": [["K", "2e", 0, 0.5, 0.5], ["In", "1a", 0, 0, 0], ["Cl", "4j", 0.2466, 0.2466, 0], ["F", "1b", 0, 0, 0.5]], "relaxed_in": "r²SCAN+rVV10", "starting_structure": "a calculated one, made by putting other elements into a structure from the Materials Project or the Crystallography Open Database and relaxing it with the learned potential PET-OMat"}, "values": {"r²SCAN_gap_without_the_coupling_eV": 4.05, "r²SCAN_gap_with_the_coupling_eV": 4.05, "valence_top_at": "Z", "conduction_bottom_at": "Γ", "valence_spin_splitting_meV": 0, "valence_spin_splitting_coefficient_α_eV_Å": 0, "conduction_spin_splitting_meV": 0, "conduction_spin_splitting_coefficient_α_eV_Å": 0}, "ground_state": {"method": "r²SCAN+rVV10", "program": "dft", "energy_above_hull_meV_per_atom": 0, "magnetic_order": "none"}, "notes_on_the_results": {"notes": ["Without the coupling, neither edge is a threefold level that lies clear of the other bands, so no split-off energy is given."]}, "run_times": {"this_property": ["r²SCAN single point, 2 runs (8 atoms): 4 s (48 k-points) and 9 s (180 k-points) on 4 vCPUs.", "r²SCAN single point with band energies, 2 runs (8 atoms, 48 k-points): 9 s (bands at 12 k-points) and 11 s (bands at 48 k-points) on 4 vCPUs (Intel Xeon).", "r²SCAN+SOC single point with band energies (8 atoms, 48 k-points, with a search for the band edges over many further k-points): 6 s on 16 vCPUs (AMD EPYC).", "Together these used 3.8 vCPU-minutes."]}}